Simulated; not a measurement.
{"material": "rutile TiO₂ with 1 Ge for Ti in 8 formula units, as a (101) film clamped to the lattice of SnO₂", "wanted": "its permittivity, soft modes and gap, as a capacitor's dielectric", "series": ["rutile TiO₂ with 1 M for Ti in 8 formula units, as a (101) film clamped to the lattice of SnO₂: M changes", "rutile TiO₂ with 1 Ge for Ti in 8 formula units, as a (hkl) film clamped to the lattice of SnO₂: the film's plane changes", "rutile TiO₂ with 1 Ge for Ti in 8 formula units, as a (101) film clamped to the lattice of an electrode: the electrode changes"], "method": "Plane-wave PAW DFT in VASP 6.6.1 (a patched build, r10), at 0 K and without spin, in a neutral periodic cell, Ti₇GeO₁₆. It has a cutoff of 600 eV, mostly the GW potentials, a correction for Pulay stress, and 16 k-points, moved a quarter of a step off Γ. The learned potential PET-MAD searched for distortions from 33 shaken starts, and PBEsol relaxed its lowest 3 minima and went on from the lowest. Each functional relaxed the atoms and the lattice itself, and went on downhill wherever a vibration at Γ was unstable, alone or with a strain, whose stiffness was taken from the learned potential. So only distortions with this cell's period were tried. The film is a bulk cell with no surfaces, which can stretch and shear out of its plane. Its strain is counted from the stress-free cell's lattice in the same functional, with the shear that its dopants' order gives it, and is positive in tension. The electrode gives only its lattice, which is relaxed in that functional without spin. The misfit is between the two crystals' lattices, each averaged to its ideal phase's symmetry. Force constants are by central differences: along all 69 directions in PBEsol, and along the soft and polar ones (11 in r²SCAN+rVV10 and 11 in the LDA) in the others, with PBEsol's between the rest. Optical permittivities and Born charges are by perturbation theory, which VASP doesn't have for meta-GGAs. So each permittivity that is labelled r²SCAN+rVV10 has that functional's structure and forces, but PBEsol's optical part and Born charges on that structure. For fields of 1 MV/cm, the atoms are relaxed at fixed strain under the field's forces on their zero-field Born charges, with the symmetry that the field leaves. Gaps are on a finer mesh through Γ. A hybrid's is for the r²SCAN+rVV10 structure, as PBEsol's gap there plus the hybrid's change from it on a coarse mesh. The dielectric-dependent hybrid is PBE0 with its share of exact exchange set to 1 over PBEsol's mean optical permittivity there. In r²SCAN+rVV10 the force on an atom of Ge has a numerical ripple as it crosses the real-space grid. That was measured by sliding the whole crystal rigidly, at one k-point, and taken off the force constants, though some of it remains in the structure and in the values in a field. ", "definitions": "Permittivities are relative and at fixed strain, for one domain with classical ions at 0 K, and have no part from moving walls, hopping defects or carriers. a, b and c are the conventional axes of the ideal rutile structure, as this cell deforms them. Where it shears them, values along a, b and c are along the three perpendicular directions that lie nearest to them. A mean is a third of the trace. A numerical range is for every force constant being 0.1 eV/Å² stiffer or softer, and a permittivity is given as over a value where a direction that carries a dipole is too flat to resolve. The permittivity between two fields is the change in electric displacement over the change in field, each applied to the relaxed cell. An axis's soft mode is the lowest transverse vibration that gives at least a tenth of the ions' permittivity along it, or else the one that gives most. Where several give about a tenth, a slight change in the forces can change which that is. Even with no strain, a film's plane can split equal vibrations, and so their share. A negative frequency is an imaginary one. A polar distortion is one that allows a polarisation which the ions on their ideal sites wouldn't, and may be only a dopant's off-centring. Shifts are from the nearest ideal sites, less the anions' mean shift. Their polarisation has no part from the electrons, and includes that of the atoms that move around a dopant or vacancy, which isn't ferroelectricity. Space groups hold within 0.012 Å, and coordinations are Hoppe's effective ones. A cell's framework is the bonds of the cations on Ti's sites, up to 1.3 times each one's mean length. The cell counts as its phase while it keeps most of the ideal framework's bonds, gains few others, and keeps roughly its shape, so it may be tilted, distorted, or rebuilt around a dopant.", "known_errors": ["Against measurements, where the first method is judged by marks that were set beforehand. In these checks alone, a cell with any polar distortion counts as having a 1/ε of 0, since none of the measured crystals is ferroelectric.", "1/ε of rutile, anatase, SnO₂ and GeO₂ at room temperature, in r²SCAN+rVV10, PBEsol and the LDA: 7 values are off by a mean 27%, 31% and 21%, or with signs −23%, −31% and −19% (mark 20%). That misses.", "1/ε of rutile, titanates and BaZrO₃ under 50 K, in r²SCAN+rVV10, PBEsol and the LDA: 6 values are off by a mean 32%, 49% and 31%, or with signs −27%, −49% and −2.7% (mark 20%). That misses.", "1/ε between undoped oxides or their axes, in r²SCAN+rVV10, PBEsol and the LDA: 20 changes are off by 23%, 24% and 26% of their mean size (mark 50%); the sign is right in 20, 20 and 20 of 20 (mark 80%). That passes. Scored again afterwards, with each polar cell's own permittivity: 20 changes are off by 24%, 26% and 26% of their mean size; the sign is right in 20, 19 and 20 of 20.", "1/ε with doping or alloying, in rutile, perovskites and MgO, where Al in rutile has only a sign, in r²SCAN+rVV10, PBEsol and the LDA: 7 changes are off by 132%, 122% and 136% of their mean size (mark 50%); the sign is right in 8, 5 and 7 of 10 (mark 80%). That misses. Scored again afterwards, with each polar cell's own permittivity: 7 changes are off by 62%, 72% and 63% of their mean size; the sign is right in 8, 6 and 7 of 10.", "Anatase's soft mode under strain, with no measurement on strained rutile, in r²SCAN+rVV10, PBEsol and the LDA: 3 changes are off by 113%, 121% and 62% of their mean size (mark 50%); the sign is right in 3, 3 and 3 of 3 (mark 100%). That misses.", "SrTiO₃'s permittivity between ±1 MV/cm at room temperature, from a fit that is probably extrapolated, and which of two directions in rutile a field lowers more, in r²SCAN+rVV10, PBEsol and the LDA: 1 value is off by 39%, 54% and 17%, or with signs 39%, 54% and 17% (mark 30%); the sign is right in 1, 1 and 1 of 1 (mark 100%). That misses.", "Undoped oxides' soft modes at room temperature, in r²SCAN+rVV10, PBEsol and the LDA: 11 values are off by a mean 17%, 27% and 15%, or with signs −14%, −27% and −9% (mark 15%). That misses.", "Lattice constants from rutile to RuO₂, IrO₂ and SnO₂, in r²SCAN+rVV10, PBEsol and the LDA: 6 changes are off by 10%, 17% and 16% of their mean size (mark 20%); the sign is right in 6, 6 and 6 of 6 (mark 100%). That passes.", "Undoped oxides' lattice constants at room temperature, in r²SCAN+rVV10, PBEsol and the LDA: 12 values are off by a mean 0.2%, 0.3% and 1.2%, or with signs −0.2%, −0.3% and −1.2% (mark 0.5%). That passes.", "Undoped oxides' optical permittivity, which for the first method is PBEsol's on its structure, in r²SCAN+rVV10, PBEsol and the LDA: 7 values are off by a mean 15%, 16% and 15%, or with signs 15%, 16% and 15% (mark 10%). That misses.", "Undoped oxides' gaps, mostly optical ones, in HSE06, the dielectric-dependent hybrid, r²SCAN+rVV10, PBEsol and the LDA: 18 values are off by a mean 8%, 6%, 29%, 42% and 40%, or with signs −2.6%, 3.0%, −29%, −42% and −40% (mark 10%); 11 changes are off by 38%, 20%, 38%, 48% and 43% of their mean size (mark 50%); the sign is right in 10, 11, 10, 9 and 10 of 11 (mark 80%). That passes.", "Undoped rutile TiO₂ is much too soft here. Its permittivity in r²SCAN+rVV10 is about 270 along a and 440 along c, against a measured 90 and 167 at room temperature, and 115 and 251 at 4 K (Samara and Peercy). So it probably turns polar too readily with strain or dopants. In PBEsol even the stress-free crystal distorts, by its vibration at (½, ½, ¼), which the real one doesn't.", "A ferroelectric cell's permittivity is that of one frozen domain. So a dopant or strain that makes it more polar can lower it here, and yet raise it at room temperature, by bringing the Curie point nearer. No such permittivity has a check against measurements.", "A finer k-mesh moved a soft mode's force constant by up to 0.1 eV/Å² in rutile, anatase and SrTiO₃, which is about 3% of a permittivity of 100, and 30% of one of 1,000. Equivalent axes can differ by as much. Four cases were repeated whole on finer meshes, which moved their gaps by under 1%.", "In the first 63 repeats in Quantum ESPRESSO, with other potentials, PBEsol's 1/ε differed by a median 3%. Soft crystals differed more: KTaO₃'s permittivity was about 330 here and 2,500 there, and BaO's 109 and 75.", "A doped cell is one arrangement, and not an average over them. So the arrangement, and the cell's shape, can decide the sign of a change, and of a trend with the share.", "The learned potential slightly favours polar forms. Of the first 135 cells that were searched again from another seed, two ended lower, by 1 and 4 meV per formula unit. "], "doubts": ["Some of these results are doubtful; see the notes after them."], "static_permittivity_normal_to_the_film": {"r²SCAN+rVV10": 72.3, "PBEsol": 67.2, "LDA": 71.2}, "static_permittivity_along_a_b_c": {"r²SCAN+rVV10": [62.4, 64.7, 79.2], "PBEsol": [47.5, 47.7, 72.8], "LDA": [59.1, 65.2, 80.1]}, "mean_static_permittivity": {"r²SCAN+rVV10": 68.8, "PBEsol": 56.0, "LDA": 68.2}, "principal_static_permittivities": {"r²SCAN+rVV10": [55.3, 62.9, 88.1], "PBEsol": [40.3, 49.0, 78.5], "LDA": [52.6, 62.0, 89.8]}, "optical_permittivity_along_a_b_c": {"PBEsol on the r²SCAN+rVV10 structure": [6.0, 6.03, 7.73], "PBEsol": [5.78, 5.79, 7.57], "LDA": [6.06, 6.1, 7.78]}, "normal to the film": {"static_permittivity's_numerical_range": {"r²SCAN+rVV10": [70.3, 74.4], "PBEsol": [65.5, 69.2], "LDA": [69.4, 73.1]}, "permittivity_between_fields_of_±1_MV_per_cm": {"r²SCAN+rVV10": 72.1, "PBEsol": 67.5, "LDA": 71.3}, "polarisation_gained_in_each_field_uC_per_cm2": {"r²SCAN+rVV10": [6.2, 6.39], "PBEsol": [5.95, 5.82], "LDA": [6.1, 6.35]}, "energy_stored_in_each_field_J_per_cm3": {"r²SCAN+rVV10": [3.04, 3.25], "PBEsol": [2.99, 2.89], "LDA": [3.02, 3.2]}}, "soft_mode_along_a_b_c_per_cm": {"r²SCAN+rVV10": [68, 82, 127], "PBEsol": [79, 79, 125], "LDA": [74, 80, 130]}, "its_share_of_the_ions'_permittivity": {"r²SCAN+rVV10": [0.21, 0.17, 0.24], "PBEsol": [0.27, 0.12, 0.1], "LDA": [0.13, 0.11, 0.23]}, "the_cell's_lowest_and_highest_optical_vibration_per_cm": {"PBEsol": [79, 762]}, "gap_eV": {"r²SCAN+rVV10": 2.51, "PBEsol": 2.23, "LDA": 2.07, "HSE06": 3.71, "dielectric-dependent hybrid": 3.53}, "dielectric-dependent_hybrid's_share_of_exact_exchange": 0.152, "space_group": {"r²SCAN+rVV10": "P1, with a polar distortion", "PBEsol": "P1, with a polar distortion", "LDA": "P1, with a polar distortion"}, "a_b_c_A": {"r²SCAN+rVV10": [4.736, 4.747, 2.923], "PBEsol": [4.772, 4.769, 2.912], "LDA": [4.706, 4.724, 2.894]}, "angles_deg": {"r²SCAN+rVV10": [89.9, 93.8, 89.7], "PBEsol": [89.9, 93.8, 89.6], "LDA": [89.9, 94.2, 89.8]}, "volume_per_formula_unit_A3": {"r²SCAN+rVV10": 32.79, "PBEsol": 33.07, "LDA": 32.08}, "mean_polar_shift_of_Ti_along_a_b_c_A": {"r²SCAN+rVV10": [-0.063, 0.065, 0.042], "PBEsol": [-0.076, 0.078, 0.042], "LDA": [-0.061, 0.061, 0.046]}, "polarisation_of_the_ions'_shifts_by_formal_charges_uC_per_cm2": {"r²SCAN+rVV10": 19.7, "PBEsol": 23.6, "LDA": 19.4}, "as_a_film": {"normal_along_a_b_c": [0.54, 0.0, 0.84], "electrode's_a_c_A": {"r²SCAN+rVV10": [4.747, 3.201], "PBEsol": [4.769, 3.211], "LDA": [4.724, 3.192]}, "strain_of_a_c_that_sets_the_plane_percent": {"r²SCAN+rVV10": [4.01, 8.7], "PBEsol": [4.22, 9.37], "LDA": [4.23, 9.47]}, "mean_stress_in_the_plane_GPa": {"r²SCAN+rVV10": 12.0, "PBEsol": 10.2, "LDA": 13.1}, "energy_over_the_stress-free_cell_meV_per_formula_unit": {"r²SCAN+rVV10": 137.3, "PBEsol": 132.0, "LDA": 154.7}}, "what_explains_them_in_r²SCAN+rVV10": {"by_element": {"Ti": {"mean_bond_A": 1.944, "shortest_bond_A": 1.847, "coordination": 5.2, "largest_shift_A": 0.21, "mean_PBEsol_born_charge_along_a_b_c_e": [5.13, 5.17, 7.02]}, "Ge": {"mean_bond_A": 1.905, "shortest_bond_A": 1.868, "coordination": 5.5, "largest_shift_A": 0.11, "mean_PBEsol_born_charge_along_a_b_c_e": [4.73, 4.73, 5.45]}, "O": {"largest_shift_A": 0.12, "mean_PBEsol_born_charge_along_a_b_c_e": [-2.54, -2.56, -3.41]}}, "framework's_bonds": {"ideal": 48, "lost": 0, "new": 0}, "valence_edge": {"over_the_mean_potential_at_the_oxygen_cores_eV": 122.69, "elements'_shares": {"O": 0.96}}, "conduction_edge": {"over_the_mean_potential_at_the_oxygen_cores_eV": 125.2, "elements'_shares": {"Ti": 0.89, "O": 0.08}}}, "changes": {"from": "rutile TiO₂ with 1 Ge for Ti in 8 formula units, stress-free", "1000 over the mean static permittivity": {"r²SCAN+rVV10": 7.2, "PBEsol": 11.7, "LDA": 7.3, "methods_agree_on_the_sign": "yes"}, "the gap, in eV": {"r²SCAN+rVV10": 0.28, "PBEsol": 0.36, "LDA": 0.27, "HSE06": 0.25, "dielectric-dependent hybrid": 0.4, "methods_agree_on_the_sign": "yes"}}, "r²SCAN+rVV10_structure": {"cell_A": [[4.735, 4.763, -0.281], [4.72, -4.731, -0.278], [-4.686, -0.031, -5.567]], "fractional_positions": {"Ti": "0.3997 0.8619 0.7521; 0.8493 0.3645 0.7483; 0.2229 0.2398 0.4905; 0.6269 0.1082 0.2509; 0.0204 0.9956 0.9909; 0.7709 0.7360 0.4894; 0.4695 0.4906 0.9942", "Ge": "0.1255 0.6133 0.2508", "O": "0.3743 0.1933 0.7584; 0.3768 0.5748 0.7518; 0.0542 0.7452 0.4917; 0.4269 0.7473 0.4861; 0.1278 0.3250 0.2505; 0.1249 0.9410 0.2569; 0.1963 0.5099 0.0091; 0.8774 0.0739 0.7494; 0.8795 0.6922 0.7558; 0.5606 0.2551 0.5064; 0.9402 0.2524 0.4983; 0.6293 0.4412 0.2566; 0.3088 0.0023 0.0025; 0.6883 0.0010 0.9945; 0.6256 0.8263 0.2507; 0.8238 0.5094 0.0143"}}, "notes_on_the_results": {"doubts": ["In r²SCAN+rVV10, PBEsol and the LDA the cell is polar, so its permittivity may be a frozen ferroelectric's, and far from that at room temperature."]}, "run_times": ["a search with the learned potential PET-MAD, 3 runs (12 to 24 atoms): 35 to 121 s each on 16 vCPUs (AMD EPYC).", "PBEsol relaxation in VASP, 8 runs (12 to 24 atoms): 206 to 539 s each on 16 vCPUs (AMD EPYC, Intel Xeon).", "PBEsol forces on displaced atoms in VASP, 16 runs (24 atoms): 656 to 2,396 s each on 16 vCPUs (AMD EPYC, Intel Xeon).", "r²SCAN+rVV10 relaxation in VASP, 5 runs (12 to 24 atoms): 706 to 2,184 s each on 16 vCPUs (AMD EPYC).", "PBEsol permittivity and Born charges by perturbation theory in VASP, 3 runs (24 atoms): 1,101 to 1,486 s each on 16 vCPUs (AMD EPYC).", "r²SCAN+rVV10 forces on displaced atoms in VASP, 11 runs (24 atoms): 444 to 1,168 s each on 16 vCPUs (AMD EPYC, Intel Xeon).", "r²SCAN+rVV10 forces on a crystal that slides across the grid in VASP, 2 runs (24 atoms): 386 to 829 s each on 16 vCPUs (AMD EPYC, Intel Xeon).", "r²SCAN+rVV10 relaxation under constant forces in VASP, 3 runs (24 atoms): 715 to 1,854 s each on 16 vCPUs (AMD EPYC, Intel Xeon).", "r²SCAN+rVV10 levels on a fine mesh in VASP (24 atoms): 621 s on 16 vCPUs (AMD EPYC).", "PBEsol relaxation under constant forces in VASP, 2 runs (24 atoms): 227 to 386 s each on 16 vCPUs (AMD EPYC, Intel Xeon).", "PBEsol levels on a fine mesh in VASP, 3 runs (24 atoms): 186 to 355 s each on 16 vCPUs (AMD EPYC, Intel Xeon).", "LDA relaxation in VASP, 3 runs (12 to 24 atoms): 371 to 656 s each on 16 vCPUs (AMD EPYC).", "LDA forces on displaced atoms in VASP, 5 runs (24 atoms): 405 to 784 s each on 16 vCPUs (AMD EPYC, Intel Xeon).", "LDA permittivity and Born charges by perturbation theory in VASP (24 atoms): 1,794 s on 16 vCPUs (AMD EPYC).", "LDA relaxation under constant forces in VASP, 2 runs (24 atoms): 209 to 334 s each on 16 vCPUs (AMD EPYC, Intel Xeon).", "LDA levels on a fine mesh in VASP (24 atoms): 285 s on 16 vCPUs (AMD EPYC).", "HSE06 single point in VASP, 2 runs (24 atoms): 470 to 700 s each on 32 vCPUs (AMD EPYC, Intel Xeon).", "dielectric-dependent hybrid single point in VASP (24 atoms): 568 s on 32 vCPUs (AMD EPYC)."]}